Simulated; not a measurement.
{"material": "ZrO2 with Ga on 12.5% of the cation sites and compensating vacancies on 3.12% of the O sites, as a (111) film at 0% biaxial strain", "wanted": "its permittivity, stiffness and piezoelectric constants", "series": ["ZrO2 with 2n Ga on cation sites and n anion vacancies, in a cell of 32 formula units, as a (111) film at 0% strain: the number n changes", "Fluorite oxides with 4 Ga on cation sites and 2 anion vacancies, in a cell of 32 formula units, as a (111) film at 0% strain: the host changes", "ZrO2 with 4 X on cation sites and 2 anion vacancies, in a cell of 32 formula units, as a (111) film at 0% strain: the element X changes", "ZrO2 with 4 Ga on cation sites and 2 anion vacancies, in a cell of 32 formula units, as a (111) film: the strain changes"], "method": "Plane-wave PAW DFT in our DFT code, at 0 K, in a neutral periodic cell of 32 formula units, Zr28Ga4O62, with a smooth cutoff centred at 570 eV (510 in HSE06). Structures were searched with the learned potential PET-MAD, and relaxed on the forces of r²SCAN+rVV10. The cations are in one fixed quasi-random arrangement. Vacancies and guest anions are on the lowest sites that a search of each stress-free phase found. The search for the tetragonal phase leans against forms in which Hf and Zr lose their eighth bond, so such a form can lie lower. The film is a bulk cell with no surfaces, whose plane is held at this strain from the same composition's stress-free polar phase (positive is tensile). It can stretch and shear out of that plane. The other phases are clamped to that plane, each in the lowest of the orientations that fit it best. One that wasn't found may last in an orientation that fits less well. Values in r²SCAN, PBEsol and LDA are each relaxed again in that functional, on its own lattice. Gaps are between the last filled and the first empty level on four k-points that include Γ, after a search for lower electronic states, and HSE06's are on the r²SCAN+rVV10 structures. Optical permittivities and Born charges are by perturbation theory, on k-points that our DFT code refines. The ions' harmonic response, the stiffness and the Berry phases are by finite differences on the k-point (¼, ¼, ¼).", "definitions": "Permittivities are relative and at fixed strain, stiffnesses are at fixed field, and piezoelectric constants are the proper ones. All are those of one domain, with no part from moving walls, hopping defects or a change of phase. Axes 1, 2 and 3 are x, y and z, which lie along or near each cell's a, b and c. In the polar phase a is the long axis, and c points along the polarisation as counted from the fluorite structure. The tetragonal phase has a cell like the fluorite's, and its fourfold axis is that of its largest shift, which is usually a. d33f is along the normal of the film, with the plane across it clamped. A mean is a third of the trace. Stiffnesses are the slopes of the stress in the strained state, and C13 is that of σ3. The effective polar frequency is that at which one vibration with all the Born charges' strength would give the ions' part of the permittivity. The shifts are means along axis 3, for a field or a strain along it, and linearity is tested only there. Coordinations are Hoppe's effective ones.", "known_errors": ["Mean errors of r²SCAN+rVV10 against measurements at room temperature, with marks that were set beforehand: monoclinic and polar fluorites' static permittivity, 17% on 4 values (mark 25%); bulk yttria-stabilised zirconia's static permittivity, 21% on 4 values (mark 20%) and 44% on 1 change with doping, which misses; doped tetragonal and cubic films' static permittivity, 41% on 6 values (mark 25%), which misses; yttria-stabilised zirconia's optical permittivity, 9% on 1 value (mark 10%).", "For HfO2 and its alloys alone, the sizes were off by these amounts: static permittivity −31 to +145% (8 values).", "For ZrO2 and its alloys alone, the sizes were off by these amounts: static permittivity −11 to +27% (6 values); optical permittivity +9% (1 value).", "Laboratories differ by up to about half on these permittivities. Stiffnesses, piezoelectric constants, strained films and uncompensated vacancies weren't checked against measurements.", "Against denser k-meshes, in one or two doped cells, the semilocal permittivities, stiffnesses and e33 moved by 0.2% at most, and the shears' e by under 2%, but the one k-point splits tetragonal HfO2's two equal principal values by up to 6%.", "In 16 polar cells VASP, along our DFT code's patterns of shifts, differed on average by 2.9% in the ions' part of ε33, 3.7% in e33 and 0.6% in C33.", "In 3 doped hafnias, the standard deviation between two or three quasi-random arrangements was 0 to 2% in the monoclinic phase's mean static permittivity, 1 to 5% in the polar one's, 18 to 39% in the tetragonal one's and 7 to 43% in e33.", "In 5 doped zirconias, the standard deviation between two or three quasi-random arrangements was 0 to 1% in the monoclinic phase's mean static permittivity, 1 to 10% in the polar one's, 2 to 7% in the tetragonal one's and 3 to 32% in e33."], "doubts": ["Some of these results are doubtful; see the notes after them."], "phases": {"polar orthorhombic (Pca2₁)": {"mean_static_permittivity": {"r²SCAN+rVV10": 32.0, "r²SCAN": 30.8, "PBEsol": 32.7, "LDA": 36.4}, "static_permittivity_normal_to_the_film": {"r²SCAN+rVV10": 38.7, "r²SCAN": 35.4, "PBEsol": 38.2, "LDA": 41.1}, "static_permittivity_11_22_33": {"r²SCAN+rVV10": [20.5, 30.5, 45.1], "r²SCAN": [20.9, 30.3, 41.1], "PBEsol": [21.7, 31.5, 44.8], "LDA": [21.3, 30.9, 57.1]}, "mean_optical_permittivity": {"r²SCAN+rVV10": 4.87, "r²SCAN": 4.84, "PBEsol": 5.31, "LDA": 5.29}, "e33_C_per_m2": {"r²SCAN+rVV10": -0.99, "r²SCAN": -0.93, "PBEsol": -0.96, "LDA": -1.47}, "e31_C_per_m2": {"r²SCAN+rVV10": 0.23, "r²SCAN": -0.52, "PBEsol": 0.19, "LDA": 1.65}, "e32_C_per_m2": {"r²SCAN+rVV10": -2.15, "r²SCAN": -2.0, "PBEsol": -2.09, "LDA": -2.32}, "e15_C_per_m2": {"r²SCAN+rVV10": -0.08, "r²SCAN": -0.15, "PBEsol": -0.07, "LDA": 0.06}, "e24_C_per_m2": {"r²SCAN+rVV10": 1.04, "r²SCAN": 0.91, "PBEsol": 1.06, "LDA": 0.77}, "d33f_pm_per_V": {"r²SCAN+rVV10": -2.66, "r²SCAN": -2.6, "PBEsol": -2.28, "LDA": -3.02}, "C11_C22_C33_GPa": {"r²SCAN+rVV10": [291, 359, 368], "r²SCAN": [281, 354, 362], "PBEsol": [283, 344, 353], "LDA": [304, 371, 378]}, "C23_C13_C12_GPa": {"r²SCAN+rVV10": [128, 92, 129], "r²SCAN": [125, 85, 119], "PBEsol": [124, 92, 127], "LDA": [132, 112, 142]}, "C44_C55_C66_GPa": {"r²SCAN+rVV10": [64, 51, 65], "r²SCAN": [63, 47, 66], "PBEsol": [59, 48, 65], "LDA": [64, 51, 68]}, "gap_eV": {"r²SCAN+rVV10": 4.26, "r²SCAN": 4.28, "PBEsol": 3.74, "LDA": 3.77, "HSE06": 5.39}, "lattice_constants_A": {"r²SCAN+rVV10": [5.262, 5.027, 5.096], "r²SCAN": [5.281, 5.038, 5.111], "PBEsol": [5.249, 5.02, 5.088], "LDA": [5.195, 4.987, 5.047]}, "what_explains_them_in_r²SCAN+rVV10": {"angles_deg": [90.0, 89.8, 90.2], "volume_per_cation_site_A3": 33.71, "density_g_per_cm3": 5.889, "by_element": {"Ga": {"coordination": 5.1, "bond_A": 1.957, "bader_charge_e": 2.0, "mean_born_charge_e": 3.44, "shift_against_O_pm_per_MV_per_cm": 1.7, "shift_against_O_pm_per_percent_of_strain": -0.59}, "Zr": {"coordination": 6.3, "bond_A": 2.13, "bader_charge_e": 2.68, "mean_born_charge_e": 5.29, "shift_against_O_pm_per_MV_per_cm": 1.92, "shift_against_O_pm_per_percent_of_strain": -0.75}, "O": {"coordination": 3.2, "bond_A": 2.106, "bader_charge_e": -1.34, "mean_born_charge_e": -2.61}}, "mean_stress_in_the_plane_GPa": 0.2, "anions'_mean_polar_shift_A": 0.177, "vacancies'_and_guest_anions'_sites": [{"what": "anion vacancy", "bonded_sites": ["Ga", "Zr", "Zr"], "nearest_dopant_A": 2.1, "nearest_vacancy_A": 2.8}, {"what": "anion vacancy", "bonded_sites": ["Ga", "Zr", "Zr"], "nearest_dopant_A": 2.2, "nearest_vacancy_A": 2.8}], "effective_polar_frequency_per_cm": 253, "ions'_part_of_the_permittivity_33": {"linear": 40.2, "between fields of ±1 MV/cm": 41.3}, "with_the_ions_clamped": {"e33_C_per_m2": 0.43, "C33_GPa": 427}, "ions'_part_of_e33_C_per_m2": {"linear": -1.42, "between strains of ±0.5%": -1.43}}}, "tetragonal (P4₂/nmc)": {"orientation": "It has its fourfold axis at about 55° to the film's normal.", "mean_static_permittivity": {"r²SCAN+rVV10": 29.9, "r²SCAN": 31.4, "PBEsol": 32.2, "LDA": 32.7}, "static_permittivity_normal_to_the_film": {"r²SCAN+rVV10": 26.1, "r²SCAN": 26.7, "PBEsol": 28.1, "LDA": 38.2}, "static_permittivity's_principal_values": {"r²SCAN+rVV10": [24.0, 32.5, 33.0], "r²SCAN": [24.1, 34.2, 35.9], "PBEsol": [25.2, 33.4, 37.9], "LDA": [26.7, 32.1, 39.3]}, "mean_optical_permittivity": {"r²SCAN+rVV10": 4.92, "r²SCAN": 4.9, "PBEsol": 5.37, "LDA": 5.36}, "gap_eV": {"r²SCAN+rVV10": 4.26, "r²SCAN": 4.29, "PBEsol": 3.72, "LDA": 3.71, "HSE06": 5.38}, "lattice_constants_A": {"r²SCAN+rVV10": [5.189, 5.069, 5.098], "r²SCAN": [5.206, 5.082, 5.11], "PBEsol": [5.175, 5.061, 5.09], "LDA": [5.127, 5.02, 5.047]}, "share_of_Hf_and_Zr_with_eight_bonds_of_those_that_vacancies_allow": {"r²SCAN+rVV10": 0.48, "r²SCAN": 0.43, "PBEsol": 0.43, "LDA": 0.57}, "what_explains_them_in_r²SCAN+rVV10": {"angles_deg": [89.5, 90.6, 90.5], "volume_per_cation_site_A3": 33.52, "density_g_per_cm3": 5.922, "by_element": {"Ga": {"coordination": 4.3, "bond_A": 1.898, "bader_charge_e": 1.97, "mean_born_charge_e": 3.28, "shift_against_O_pm_per_MV_per_cm": 0.7}, "Zr": {"coordination": 6.5, "bond_A": 2.145, "bader_charge_e": 2.69, "mean_born_charge_e": 5.33, "shift_against_O_pm_per_MV_per_cm": 1.18}, "O": {"coordination": 3.1, "bond_A": 2.108, "bader_charge_e": -1.34, "mean_born_charge_e": -2.62}}, "mean_stress_in_the_plane_GPa": 1.8, "anions'_mean_tetragonal_shift_along_a_b_c_A": [0.28, 0.03, 0.07], "vacancies'_and_guest_anions'_sites": [{"what": "anion vacancy", "bonded_sites": ["Ga", "Ga", "Zr", "Zr"], "nearest_dopant_A": 2.1, "nearest_vacancy_A": 3.3}, {"what": "anion vacancy", "bonded_sites": ["Ga", "Zr", "Zr", "Zr"], "nearest_dopant_A": 2.1, "nearest_vacancy_A": 3.3}], "effective_polar_frequency_per_cm": 265, "ions'_part_of_the_permittivity_33": {"linear": 27.2, "between fields of ±1 MV/cm": 27.4}}}, "monoclinic (P2₁/c)": {"orientation": "It has its long axis (when stress-free) at about 55° to the film's normal, its twofold axis at about 55° to the film's normal and the normal within its acute angle.", "mean_static_permittivity": {"r²SCAN+rVV10": 25.0, "r²SCAN": 25.4, "PBEsol": 25.5, "LDA": 24.6}, "static_permittivity_normal_to_the_film": {"r²SCAN+rVV10": 21.2, "r²SCAN": 21.4, "PBEsol": 22.1, "LDA": 21.3}, "static_permittivity's_principal_values": {"r²SCAN+rVV10": [17.1, 22.8, 35.1], "r²SCAN": [17.4, 23.2, 35.6], "PBEsol": [18.0, 23.6, 34.9], "LDA": [17.5, 22.4, 33.7]}, "mean_optical_permittivity": {"r²SCAN+rVV10": 4.71, "r²SCAN": 4.68, "PBEsol": 5.12, "LDA": 5.12}, "gap_eV": {"r²SCAN+rVV10": 4.14, "r²SCAN": 4.17, "PBEsol": 3.65, "LDA": 3.65, "HSE06": 5.27}, "lattice_constants_A": {"r²SCAN+rVV10": [5.079, 5.405, 5.163], "r²SCAN": [5.091, 5.429, 5.174], "PBEsol": [5.072, 5.401, 5.155], "LDA": [5.03, 5.345, 5.119]}, "what_explains_them_in_r²SCAN+rVV10": {"angles_deg": [85.2, 91.1, 88.0], "volume_per_cation_site_A3": 35.28, "density_g_per_cm3": 5.626, "by_element": {"Ga": {"coordination": 4.8, "bond_A": 1.936, "bader_charge_e": 1.99, "mean_born_charge_e": 3.42, "shift_against_O_pm_per_MV_per_cm": 0.97}, "Zr": {"coordination": 6.1, "bond_A": 2.123, "bader_charge_e": 2.68, "mean_born_charge_e": 5.28, "shift_against_O_pm_per_MV_per_cm": 1.24}, "O": {"coordination": 3.1, "bond_A": 2.098, "bader_charge_e": -1.34, "mean_born_charge_e": -2.61}}, "mean_stress_in_the_plane_GPa": 2.7, "vacancies'_and_guest_anions'_sites": [{"what": "anion vacancy", "bonded_sites": ["Ga", "Ga", "Zr", "Zr"], "nearest_dopant_A": 2.2, "nearest_vacancy_A": 2.9}, {"what": "anion vacancy", "bonded_sites": ["Ga", "Zr", "Zr"], "nearest_dopant_A": 2.2, "nearest_vacancy_A": 2.9}], "effective_polar_frequency_per_cm": 290, "ions'_part_of_the_permittivity_33": {"linear": 27.5, "between fields of ±1 MV/cm": 27.7}}}}, "r²SCAN+rVV10_structure_of_the_polar_phase": {"cell_A": [[10.524, -0.031, 0.039], [0.0, 10.055, 0.039], [0.0, -0.031, 10.193]], "fractional_positions": {"Ga": "0.9991 0.9980 0.9933; 0.7880 0.5001 0.7425; 0.4700 0.5019 0.4856; 0.4969 0.2916 0.2751", "Zr": "0.9844 0.9917 0.5048; 0.0124 0.7621 0.7587; 0.0224 0.7655 0.2511; 0.9822 0.4910 0.0033; 0.9938 0.5024 0.4977; 0.0032 0.2488 0.7558; 0.0106 0.2515 0.2560; 0.7561 0.9850 0.7613; 0.7695 0.9734 0.2380; 0.7289 0.7279 0.9733; 0.7386 0.7516 0.4978; 0.7619 0.4875 0.2574; 0.7341 0.2635 0.0032; 0.7452 0.2757 0.5295; 0.4944 0.9787 0.9748; 0.4928 0.9981 0.4986; 0.5047 0.7271 0.7245; 0.5199 0.7562 0.2448; 0.4768 0.4812 0.0118; 0.5084 0.2657 0.7473; 0.2642 0.9961 0.7510; 0.2812 0.0023 0.2426; 0.2392 0.7565 0.0029; 0.2382 0.7677 0.5037; 0.2615 0.4943 0.7526; 0.2561 0.4932 0.2528; 0.2287 0.2529 0.0046; 0.2366 0.2604 0.5027", "O": "0.8543 0.8533 0.8729; 0.8855 0.8624 0.6276; 0.8732 0.8481 0.3753; 0.9130 0.8979 0.1238; 0.9232 0.6013 0.8349; 0.8242 0.5934 0.5759; 0.9336 0.5917 0.3214; 0.8150 0.5864 0.0810; 0.8513 0.3659 0.8725; 0.9039 0.3689 0.6263; 0.8587 0.3567 0.3800; 0.8857 0.3506 0.1266; 0.9095 0.1060 0.8726; 0.8330 0.1136 0.6195; 0.9088 0.0999 0.3451; 0.7198 0.1405 0.1590; 0.6012 0.8585 0.8544; 0.6387 0.8876 0.6145; 0.6225 0.9024 0.3639; 0.6512 0.8807 0.1020; 0.6727 0.6258 0.8124; 0.5719 0.6412 0.5571; 0.6851 0.6595 0.3194; 0.5673 0.6452 0.0747; 0.5900 0.3564 0.9051; 0.6650 0.3792 0.6709; 0.6070 0.3834 0.4011; 0.6223 0.3810 0.1462; 0.6562 0.1083 0.8913; 0.5868 0.1544 0.5830; 0.3577 0.8608 0.8722; 0.3886 0.8650 0.6207; 0.3714 0.8699 0.3704; 0.4031 0.8571 0.1165; 0.4240 0.5891 0.8389; 0.3309 0.6117 0.5915; 0.4296 0.5973 0.3224; 0.3124 0.5880 0.0806; 0.3499 0.3535 0.8763; 0.4000 0.3736 0.6241; 0.3571 0.3727 0.3831; 0.3793 0.3487 0.1376; 0.4294 0.0928 0.8154; 0.3286 0.1015 0.5754; 0.4576 0.1166 0.3226; 0.3400 0.0952 0.0658; 0.1073 0.8962 0.8880; 0.1367 0.8953 0.6321; 0.1167 0.9004 0.3825; 0.1634 0.8791 0.1412; 0.1757 0.6582 0.8300; 0.0740 0.6617 0.5834; 0.1783 0.6562 0.3389; 0.0659 0.6578 0.0784; 0.1024 0.3874 0.8751; 0.1452 0.3953 0.6227; 0.1093 0.3876 0.3743; 0.1304 0.3881 0.1259; 0.1711 0.1526 0.8299; 0.0738 0.1543 0.5808; 0.1856 0.1579 0.3251; 0.0703 0.1398 0.0880"}}, "notes_on_the_results": {"doubts": ["In every method the polar cell lies 29 to 35% of the way from the pure phase to the tetragonal phase, so its piezoelectric constants can be far from an undistorted one's.", "In every method the tetragonal cell has distorted with the cell's own period, and only 43 to 57% of the Hf and Zr that could have eight bonds keep them. That can halve its permittivity.", "In r²SCAN+rVV10, r²SCAN and LDA the monoclinic cell lies 26 to 27% of the way from the pure phase to the tetragonal phase, so its permittivity can be far from an undistorted one's."]}, "run_times": ["one phase's search with PET-MAD, and its r²SCAN+rVV10 relaxations in our DFT code, 3 runs (94 atoms): 1,206 to 1,935 s each on 4 vCPUs (AMD EPYC).", "one phase's search with PET-MAD, and its r²SCAN+rVV10 relaxations in our DFT code, 3 runs (94 atoms): 1,872 to 2,915 s each on 8 vCPUs (AMD EPYC).", "one phase's r²SCAN+rVV10 relaxations in our DFT code as a clamped film, with starts and steps from PET-MAD, 3 runs (94 atoms): 380 to 1,045 s each on 8 vCPUs (Intel Xeon).", "r²SCAN+rVV10 relaxations and responses to fields and strains, for 3 phases, in our DFT code (94 atoms): 9,558 s on 16 vCPUs (Intel Xeon).", "the phases relaxed again in r²SCAN, in our DFT code, with steps from PET-MAD (94 atoms): 307 s on 8 vCPUs (Intel Xeon).", "r²SCAN relaxations and responses to fields and strains, for 3 phases, in our DFT code (94 atoms): 3,052 s on 16 vCPUs (Intel Xeon).", "the phases relaxed again in PBEsol, in our DFT code, with steps from PET-MAD (94 atoms): 158 s on 8 vCPUs (AMD EPYC).", "PBEsol relaxations and responses to fields and strains, for 3 phases, in our DFT code (94 atoms): 1,925 s on 16 vCPUs (Intel Xeon).", "the phases relaxed again in LDA, in our DFT code, with steps from PET-MAD (94 atoms): 220 s on 8 vCPUs (AMD EPYC).", "LDA relaxations and responses to fields and strains, for 3 phases, in our DFT code (94 atoms): 1,051 s on 16 vCPUs (AMD EPYC).", "HSE06 single points in our DFT code, with a search for lower electronic states (94 atoms): 23 s on one H100."]}